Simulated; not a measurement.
{"formula": "AuAs", "space_group": "P4_2/mmc", "property": "orbital make-up of the electronic states", "method": {"name": "r²SCAN, with Löwdin's projections of the states", "program": "our DFT code", "known_error": "In our tests on 61 crystals, our DFT code and VASP agreed within 0.05 eV on a centre and 1 point on a share nine times in ten, but another choice of orbitals often changes a share by 10 to 60% of itself, and typically moves a centre by 0.1 eV, or by 0.3 for an early metal's d and 0.7 for a metal's p."}, "notes": ["Our DFT code projects the states on free atoms' orbitals, made orthogonal by Löwdin's method, and our own script averages over energy, so counts and shares are approximate.", "A shell's centre is the mean energy of the middle 80% of its filled states, over all its element's atoms, and its marks are the means around their 10% and 90% points. Its count includes its share of the bonds, so a formally empty shell has one too.", "Energies are from the Fermi level, and states are counted down to −12 eV, or −17 for As 4s and As 4p. A shell may have gaps between its marks, so its centre is a mean and needn't be a level. Weight in a distant band can pull a mark far out, and the centre too.", "Densities of states are of both spins, and are converged to about 5%, except beside narrow peaks and in dips. Those at the Fermi level are averaged over about 0.1 eV, so beside a steep edge they take in its tail.", "The rest of the states lies in shells that aren't named, such as most elements' outer s, or in no orbital, as between the atoms. Most metals' empty p shells aren't projected on, so their neighbours' counts and shares take in part of that weight.", "These states are calculated without spin–orbit coupling, which would split Au 5d."], "structure": {"cell": {"a": 3.997, "c": 6.07}, "sites": [["Au", "2c", 0, 0.5, 0], ["As", "2e", 0, 0, 0.25]], "relaxed_in": "r²SCAN", "starting_structure": "a calculated one from the Open Quantum Materials Database"}, "values": {"filled_shells": {"Au 5d": {"electrons_per_atom": 9.4, "centre_eV": -4.91, "lower_mark_eV": -6.5, "upper_mark_eV": -3.5}, "As 4s": {"electrons_per_atom": 1.8, "centre_eV": -11.4, "lower_mark_eV": -13.0, "upper_mark_eV": -4.7}, "As 4p": {"electrons_per_atom": 3.6, "centre_eV": -3.67, "lower_mark_eV": -6.9, "upper_mark_eV": -1.1}}, "states_at_the_fermi_level_per_eV_per_atom": 0.17, "mean_states_per_eV_per_atom_in_ranges_from_the_fermi_level": {"−1.5 to 0 eV": 0.28, "−0.3 to 0 eV": 0.14, "0 to 0.3 eV": 0.21, "0 to 1.5 eV": 0.29}, "shares_at_the_fermi_level_percent": {"As 4p": 61, "Au 5d": 21, "As 4s": 11, "the rest": 7}, "states_at_the_fermi_level_per_eV_per_atom_of_its_element": {"Au 5d": 0.069, "As 4s": 0.037, "As 4p": 0.2}}, "ground_state": {"method": "r²SCAN", "program": "our DFT code", "energy_above_hull_meV_per_atom": 8, "magnetic_order": "none"}, "notes_on_the_results": {"notes": ["Within 1.5 eV of the Fermi level the density of states, per eV and atom and averaged over about 0.1 eV, is highest (0.55) at the lower end of that range. Within 1.5 eV of the Fermi level it is lowest (0.13) at −0.35 eV."]}, "run_times": {"this_property": ["Our DFT code, r²SCAN single point with density of states (4 atoms, 486 k-points, 3,179-point k-mesh for the density of states): 21 s on 4 vCPUs (AMD EPYC)."]}}